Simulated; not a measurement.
{"formula": "Ta5Cu4Ge4", "space_group": "I4/m", "property": "optical response and colour of a metal", "method": {"name": "r²SCAN", "program": "dft", "known_error": "In our tests on 21 metals, its reflectance near 633 nm missed the measured one by 4 percentage points in the median, but by 19 to 28 in copper, TiN and AuAl₂, and in an earlier test by 38 in VN."}, "notes": ["The spectrum is that of independent particles, without local fields or spin–orbit coupling. The free electrons' damping isn't calculated, but taken as 0.1 eV. The transitions between bands are smeared by 0.1 eV, and their lifetimes, which would smooth peaks and dips, are left out.", "A reflectance is a flat surface's at normal incidence, and the colour is that of its mirror reflection in daylight. They and ε are means over polarisations. The film is free-standing and has that mean ε, and the sunlight is AM1.5G. The sphere is far smaller than the wavelength, and a value for a range is a mean over photon energy.", "r²SCAN puts the filled d bands of Cu too high, so any transitions from them begin too low, in a true metal by some tenths of an eV.", "The lowest plasmon is taken as the first energy at which ε₁ rises through zero with an ε₂ under 2, or under 5 if that zero is sharp. The strongest peak of energy loss can lie far higher. Over 8 eV ε₁ often grazes zero, so the plasmon can be many eV wide, and another zero could have counted. Its energy hasn't been tested against measurement."], "values": {"unscreened_plasma_energy_of_free_electrons_eV": 2.65, "least_unscreened_plasma_energy_over_polarisations_eV": 2.36, "polarisation_of_plasmon_and_onset": "along c", "lowest_plasmon_eV": 19.59, "interband_onset_eV": null, "reflectance_percent": {"450 nm": 46, "550 nm": 49, "633 nm": 52, "650 nm": 52}, "permittivity_at_633_nm": {"ε1": 3.5, "ε2": 21}, "interband_ε2": {"0.5 eV": 44, "0.75 eV": 44, "1 eV": 36, "1.25 eV": 32, "1.5 eV": 28, "2 eV": 20, "3 eV": 15, "5 eV": 12}, "colour_CIELAB": {"L*": 76, "a*": 1, "b*": 4, "C*": 4}, "sunlight_absorbed_by_an_opaque_piece_percent": 46, "daylight_through_a_10_nm_film_percent": 24, "width_of_hyperbolic_range_eV": 0.0, "absorption_of_a_small_sphere_in_water_um2_per_um3": {"400 to 700 nm": 13, "700 to 1350 nm": 4.5}, "mean_interband_ε2_from_800_to_2500_nm": 37}, "structure": {"cell": {"a": 10.25, "c": 3.664}, "sites": [["Ta", "2a", 0, 0, 0], ["Ta", "8h", 0.3052, 0.3726, 0], ["Cu", "8h", 0.1015, 0.5803, 0], ["Ge", "8h", 0.061, 0.2527, 0]], "relaxed_in": "r²SCAN", "starting_structure": "a guess, made by putting other elements into another crystal's structure, and relaxing or resizing it with learned potentials"}, "ground_state": {"method": "r²SCAN", "program": "dft", "energy_above_hull_meV_per_atom": 0, "magnetic_order": "none"}, "notes_on_the_results": {"notes": ["The free electrons' plasma energy is 2.65 eV (2.4 across c and 3.1 along c). The plasmon is given for light polarised along c, where the crystal conducts best. That polarisation's ε₁ first rises through zero at 0.49 eV, but with an ε₂ of 33 that is too damped to count as a plasmon. The lowest zero that is sharp, or has little loss, is the plasmon at 19.59 eV.", "For light polarised along c, the ε₂ of the transitions between bands is already over 1 at 0.3 eV, the lowest energy that is looked at, so no onset is given. A clear window, in which it stays under 1 just above the plasmon, is looked for only where the plasmon lies under 5 eV.", "The absorption of a small sphere of it in water has no strong, clear peak between 0.5 and 5 eV, but rises to 36 μm² per μm³ by 5 eV. The sphere's plasmon needs ε₁ near −3.5 and a small ε₂.", "From 5.99 eV to 6.33 eV, ε₁ is negative for one polarisation and positive for another, and that is the widest of several such stretches. But to count as hyperbolic it has to be larger in size than ε₂ in both, and no such range is 0.05 eV wide. Within that stretch it comes nearest at 6.16 eV, where ε is 0.54 + 11i across c and −0.38 + 11i along c."]}, "run_times": {"this_property": ["r²SCAN single point with independent-particle optics (13 atoms, 324 k-points, 162-point k-mesh for the optics, 183 bands, k·p interpolation between the k-points): 1.9 min on 4 vCPUs (Intel Xeon)."]}}